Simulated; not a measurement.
{"material": "amorphous SiO₂/largely crystalline HfO₂ with an oxide layer of 75% Ra and 25% Y", "family": "dipole layers between amorphous silica and largely crystalline hafnia", "design": {"dopant": "Ra", "codopant": "Y", "share": 25}, "added_cations_1e14_per_cm2": {"Ra": 5.44, "Y": 1.81}, "method": "Learned potentials made this structure. NEP89 quenched the two films, and PET-MAD relaxed them, and then, with every mass set to 25 u, melted the middle of the stack at 5000 K, held it at 3200 K for 4.5 ps, cooled it to 1400 K in 9 ps and then to 100 K, and relaxed it. r²SCAN at 500 eV (PAW, Γ point, dipole correction) then relaxed it for up to 12 steps, towards 0.12 eV/Å. Atoms tagged 0 stayed where the potentials put them, and those tagged 2 moved as one body. The undoped stacks' and crystalline oxides' values were calculated beforehand in the DFT code, with the same PAW files. A threshold shift is the vacuum step of a blank, which is the same stack with a layer of HfO₂, less this stack's.", "check_against_measurements": "This method missed its check: for six elements, differences between mean shifts were 0.32 V off, where 0.25 was allowed and predicting no change gives 0.44. That supports a large change's direction, and not its size. The other quantities are unchecked. No measured shift was compared for Ra. Measured with Y alone, in other stacks: −0.14 V for 0.1 nm of its oxide, and −0.22 V for 0.7 nm (Zheng et al., IEEE Transactions on Electron Devices, 2022).", "limits": "There is no silicon channel, gate metal or fixed charge, and the layer was put at the interface by hand. The potentials have no explicit long-range electrostatics. PET-MAD's energies favour large dipoles more than r²SCAN's do, so it probably exaggerates differences between layers. The slab's free faces can set its gap. The melt's height is fixed by an assumed volume for each oxide, which the added thickness mostly repeats.", "note": "This is one small glass. Its step scatters from glass to glass by 0.6 to 1.2 V, depending on the layer, so only the mean of many is a prediction. A state's shares are as the DFT code divides it among the atoms, and another division would give other shares.", "zero_of_the_shifts": "The blank only adds HfO₂ to HfO₂, which should shift nothing, yet its vacuum step lies 0.26 ± 0.05 V from that of the stack with no layer, for an unknown cause. So the zero of these shifts is unsure by about that much, and those from the blank were mostly more negative than the measured ones.", "threshold_shift_of_all_cells_V": {"mean": -0.952, "standard_error": 0.089, "cells": 128, "mean_from_the_stack_with_no_layer": -0.687}, "r2SCAN": {"vacuum_step_hafnia_less_silica_eV": -1.139, "slab_gap_eV": 3.555, "highest_filled_state_shares": {"O": 0.95, "Si": 0.02, "Hf": 0.0, "Y": 0.0, "Ra": 0.02}, "lowest_empty_state_shares": {"O": 0.4, "Si": 0.0, "Hf": 0.6, "Y": 0.0, "Ra": 0.0}, "threshold_shift_V": -0.406, "largest_force_left_eV_per_angstrom": 0.1, "dopants": {"Ra": {"effective_coordination_number": 5.98, "oxygen_bond_angstrom": 2.809, "share_of_its_oxygens_on_Si": 0.55, "share_of_its_oxygens_on_Hf": 0.52}, "Y": {"effective_coordination_number": 4.69, "oxygen_bond_angstrom": 2.234, "share_of_its_oxygens_on_Si": 0.9, "share_of_its_oxygens_on_Hf": 0.1}}, "Si_O_Si_bridges": 41, "oxygens_on_one_Si": 14, "O_O_bonds": 0}, "structure_from_the_learned_potentials": {"cell_angstrom": [10.5, 10.5, 30.0], "elements": "O Si Si Si O O O Si O O O O O O O Si O O Si Si O O Si O O Si O O Si O Si O Si O Si O O O Si O O O O O Si Si O O O Si O O O O Si O O Si O O O O O Si O Si O Si Si Si O O O O O Hf O Hf O O Hf Hf Hf Hf Hf O O O Hf O O O O Hf O Hf O O O O O O O O O O O O O Hf O Hf Hf O Hf Hf O O O O Hf Hf O O O Hf O O Hf O Hf Hf Hf O O O Hf O O O O Hf O O Y Ra Ra O O O Ra O Ra O O O O Y Ra Ra O", "tags": "11101010011010101100010010001110100001111110111101101010100001010011101011112111111121212122222122121222122212212221111121112221112222112212212111111111111111111", "positions_angstrom": [[3.386, 7.65, 11.871], [6.14, 9.571, 10.297], [3.04, 8.846, 10.919], [6.634, 8.382, 7.488], [5.296, 0.066, 14.803], [3.826, 2.789, 8.803], [8.664, 9.651, 12.58], [9.465, 2.589, 8.256], [0.504, 2.255, 7.792], [8.49, 4.761, 13.59], [1.797, 8.59, 9.812], [0.215, 10.23, 7.75], [8.104, 8.505, 14.916], [9.564, 5.928, 6.069], [6.884, 0.453, 10.606], [0.152, 10.073, 6.114], [9.425, 2.908, 15.608], [6.507, 2.862, 10.498], [8.408, 1.641, 5.819], [4.251, 2.934, 7.264], [5.741, 6.997, 7.49], [0.078, 9.104, 14.259], [5.97, 5.375, 7.411], [7.142, 5.053, 6.347], [6.86, 5.282, 11.452], [5.689, 0.572, 6.081], [8.088, 7.968, 6.945], [10.138, 7.206, 8.379], [1.896, 1.103, 11.446], [1.772, 4.174, 10.24], [6.065, 4.372, 10.357], [8.391, 1.663, 7.454], [3.238, 3.431, 10.172], [6.766, 9.087, 8.93], [2.854, 0.858, 6.127], [1.548, 0.157, 5.455], [4.211, 0.313, 5.411], [1.224, 0.957, 9.981], [0.357, 7.745, 9.766], [9.51, 4.636, 11.157], [4.44, 4.438, 10.698], [8.688, 6.964, 12.268], [1.008, 1.501, 12.726], [4.683, 4.481, 6.964], [8.487, 8.422, 11.578], [9.037, 9.573, 14.158], [2.517, 10.144, 11.876], [9.022, 2.164, 9.769], [3.076, 2.492, 6.202], [7.738, 1.84, 10.772], [0.719, 6.49, 10.722], [6.43, 4.784, 8.847], [9.616, 8.584, 10.434], [9.149, 4.119, 7.86], [8.361, 5.369, 12.118], [2.651, 0.53, 7.737], [4.511, 9.473, 10.338], [9.586, 7.378, 6.846], [9.504, 0.503, 5.421], [8.792, 3.213, 5.42], [6.974, 1.133, 5.231], [3.106, 2.213, 11.259], [6.045, 9.573, 6.576], [4.7, 1.415, 15.464], [5.433, 1.809, 7.118], [8.686, 4.574, 6.366], [1.533, 3.172, 21.002], [9.472, 1.339, 16.012], [0.661, 4.967, 11.229], [1.196, 0.878, 8.371], [6.855, 8.451, 11.288], [10.424, 8.464, 5.948], [8.492, 7.927, 21.121], [6.592, 5.508, 19.036], [3.063, 5.747, 19.544], [8.506, 6.579, 19.178], [10.222, 1.324, 22.954], [3.393, 4.06, 20.635], [4.985, 8.24, 20.955], [0.108, 5.442, 19.472], [5.05, 1.722, 19.08], [10.13, 3.878, 20.614], [10.265, 9.142, 20.675], [6.929, 9.242, 20.666], [6.722, 5.103, 24.343], [1.443, 7.826, 21.067], [4.973, 9.055, 24.707], [4.91, 1.234, 17.133], [4.973, 7.687, 23.237], [5.001, 7.069, 17.399], [3.218, 3.853, 22.757], [6.722, 6.571, 22.948], [10.225, 3.853, 22.76], [10.221, 5.102, 24.346], [3.22, 1.324, 22.952], [8.328, 1.521, 19.329], [4.969, 3.806, 24.707], [1.474, 9.052, 24.709], [8.785, 0.603, 14.706], [10.221, 6.572, 22.952], [3.859, 0.39, 19.877], [1.474, 3.805, 24.719], [1.471, 0.995, 24.769], [8.472, 0.998, 24.768], [10.143, 8.047, 18.995], [8.468, 6.25, 24.766], [6.729, 3.851, 22.76], [4.973, 0.996, 24.761], [5.046, 2.719, 21.055], [4.972, 2.437, 23.236], [6.729, 9.1, 22.754], [3.314, 7.238, 16.382], [1.471, 7.687, 23.234], [1.471, 6.248, 24.766], [8.472, 7.689, 23.235], [1.423, 6.867, 19.056], [6.821, 2.876, 18.983], [1.572, 6.589, 17.086], [3.654, 3.154, 18.876], [3.082, 8.238, 18.91], [10.222, 10.349, 24.34], [3.032, 9.308, 20.604], [3.923, 6.17, 14.905], [6.547, 0.271, 19.388], [3.224, 6.573, 22.952], [6.724, 10.352, 24.339], [10.224, 9.101, 22.753], [8.73, 10.432, 20.517], [6.706, 4.176, 20.647], [8.467, 5.172, 20.715], [1.471, 2.44, 23.243], [8.474, 2.441, 23.241], [3.221, 10.348, 24.338], [8.477, 3.807, 24.718], [9.979, 2.622, 19.059], [8.644, 6.222, 17.287], [3.221, 5.101, 24.344], [6.725, 1.323, 22.949], [8.39, 2.652, 21.11], [4.974, 6.249, 24.769], [8.475, 9.055, 24.71], [4.986, 6.767, 19.407], [3.221, 9.1, 22.752], [1.28, 10.348, 20.306], [1.824, 10.432, 14.452], [3.533, 4.04, 13.632], [1.725, 1.466, 18.194], [5.045, 5.33, 20.976], [3.092, 1.597, 15.154], [8.296, 2.026, 12.233], [5.211, 8.163, 13.556], [5.377, 2.829, 15.046], [6.629, 9.424, 16.817], [8.604, 0.957, 17.349], [0.956, 4.565, 12.761], [3.007, 8.885, 15.426], [6.89, 7.989, 19.142], [9.771, 2.896, 13.369], [10.15, 6.604, 15.169], [7.013, 4.274, 16.455], [0.484, 0.785, 16.034]]}, "structure_after_r2SCAN": {"cell_angstrom": [10.5, 10.5, 30.0], "elements": "O Si Si Si O O O Si O O O O O O O Si O O Si Si O O Si O O Si O O Si O Si O Si O Si O O O Si O O O O O Si Si O O O Si O O O O Si O O Si O O O O O Si O Si O Si Si Si O O O O O Hf O Hf O O Hf Hf Hf Hf Hf O O O Hf O O O O Hf O Hf O O O O O O O O O O O O O Hf O Hf Hf O Hf Hf O O O O Hf Hf O O O Hf O O Hf O Hf Hf Hf O O O Hf O O O O Hf O O Y Ra Ra O O O Ra O Ra O O O O Y Ra Ra O", "tags": "11101010011010101100010010001110100001111110111101101010100001010011101011112111111121212122222122121222122212212221111121112221112222112212212111111111111111111", "positions_angstrom": [[3.453, 7.565, 11.949], [6.264, 9.509, 10.358], [3.145, 8.742, 10.972], [6.634, 8.382, 7.488], [5.748, -0.097, 14.878], [3.826, 2.789, 8.803], [8.899, 9.49, 12.693], [9.465, 2.589, 8.256], [0.504, 2.255, 7.792], [8.618, 4.706, 13.615], [1.934, 8.502, 9.803], [0.215, 10.23, 7.75], [8.444, 8.12, 14.923], [9.564, 5.928, 6.069], [7.005, 0.392, 10.66], [0.152, 10.073, 6.114], [9.697, 2.701, 15.509], [6.63, 2.802, 10.447], [8.408, 1.641, 5.819], [4.251, 2.934, 7.264], [5.741, 6.997, 7.49], [0.409, 8.898, 14.3], [5.97, 5.375, 7.411], [7.142, 5.053, 6.347], [7.031, 5.193, 11.437], [5.689, 0.572, 6.081], [8.088, 7.968, 6.945], [10.138, 7.206, 8.379], [1.999, 1.035, 11.445], [1.889, 4.099, 10.307], [6.176, 4.315, 10.368], [8.391, 1.663, 7.454], [3.348, 3.372, 10.232], [6.766, 9.087, 8.93], [2.854, 0.858, 6.127], [1.548, 0.157, 5.455], [4.211, 0.313, 5.411], [1.285, 0.934, 9.984], [0.466, 7.699, 9.747], [9.686, 4.499, 11.22], [4.567, 4.347, 10.77], [8.899, 6.86, 12.19], [1.167, 1.456, 12.749], [4.683, 4.481, 6.964], [8.684, 8.351, 11.6], [9.34, 9.273, 14.249], [2.601, 10.068, 11.86], [9.095, 2.114, 9.763], [3.076, 2.492, 6.202], [7.842, 1.783, 10.803], [0.802, 6.402, 10.646], [6.43, 4.784, 8.847], [9.786, 8.593, 10.443], [9.149, 4.119, 7.86], [8.521, 5.284, 12.128], [2.651, 0.53, 7.737], [4.647, 9.376, 10.465], [9.586, 7.378, 6.846], [9.504, 0.503, 5.421], [8.792, 3.213, 5.42], [6.974, 1.133, 5.231], [3.248, 2.108, 11.264], [6.045, 9.573, 6.576], [5.131, 1.238, 15.53], [5.433, 1.809, 7.118], [8.686, 4.574, 6.366], [2.15, 3.093, 21.127], [9.851, 1.172, 16.022], [0.816, 4.926, 11.281], [1.196, 0.878, 8.371], [7.064, 8.397, 11.279], [10.424, 8.464, 5.948], [9.1, 7.878, 21.225], [7.164, 5.449, 19.121], [3.656, 5.695, 19.655], [9.11, 6.47, 19.222], [10.839, 1.324, 23.032], [3.987, 3.991, 20.694], [5.593, 8.189, 21.032], [0.757, 5.359, 19.607], [5.632, 1.652, 19.12], [10.753, 3.777, 20.676], [10.868, 9.07, 20.734], [7.542, 9.176, 20.716], [7.339, 5.103, 24.421], [2.047, 7.782, 21.165], [5.59, 9.055, 24.785], [5.355, 1.101, 17.21], [5.59, 7.687, 23.315], [5.537, 6.94, 17.472], [3.834, 3.852, 22.835], [7.338, 6.57, 23.026], [10.842, 3.852, 22.838], [10.838, 5.101, 24.424], [3.836, 1.323, 23.03], [8.912, 1.475, 19.377], [5.586, 3.805, 24.786], [2.091, 9.051, 24.787], [9.037, 0.228, 14.944], [10.838, 6.571, 23.03], [4.438, 0.356, 19.968], [2.091, 3.804, 24.798], [2.088, 0.994, 24.847], [9.088, 0.998, 24.846], [10.737, 7.944, 19.074], [9.085, 6.249, 24.844], [7.346, 3.85, 22.838], [5.59, 0.996, 24.839], [5.649, 2.666, 21.133], [5.589, 2.437, 23.314], [7.346, 9.1, 22.832], [3.839, 7.096, 16.428], [2.088, 7.686, 23.312], [2.087, 6.248, 24.845], [9.089, 7.688, 23.313], [2.014, 6.791, 19.108], [7.392, 2.817, 19.028], [2.13, 6.427, 17.161], [4.248, 3.109, 18.941], [3.657, 8.174, 18.974], [10.839, 10.348, 24.418], [3.616, 9.263, 20.649], [4.431, 5.946, 15.017], [7.115, 0.224, 19.502], [3.84, 6.572, 23.03], [7.341, 10.351, 24.417], [10.841, 9.1, 22.831], [9.34, 10.355, 20.526], [7.301, 4.107, 20.695], [9.074, 5.078, 20.754], [2.088, 2.439, 23.321], [9.091, 2.441, 23.319], [3.838, 10.348, 24.417], [9.094, 3.806, 24.796], [10.61, 2.512, 19.156], [9.263, 5.98, 17.401], [3.838, 5.1, 24.422], [7.342, 1.322, 23.027], [8.982, 2.591, 21.194], [5.59, 6.248, 24.848], [9.092, 9.054, 24.788], [5.577, 6.7, 19.486], [3.838, 9.1, 22.83], [1.866, 10.254, 20.282], [2.152, 10.23, 14.48], [3.79, 3.754, 13.747], [2.326, 1.376, 18.114], [5.64, 5.267, 21.058], [3.507, 1.342, 15.234], [8.406, 1.962, 12.26], [5.509, 8.067, 13.564], [5.749, 2.668, 15.101], [7.165, 9.367, 16.889], [9.134, 0.87, 17.46], [1.136, 4.602, 12.826], [3.393, 8.688, 15.405], [7.513, 7.924, 19.204], [9.938, 2.85, 13.336], [10.609, 6.345, 15.173], [7.224, 4.428, 16.419], [0.887, 0.69, 16.006]]}, "run_times": ["melt and quench of 2 cells with the learned potential PET-MAD, 64 runs (161 atoms): 4,298 to 8,013 s each on 4 vCPUs (AMD EPYC).", "r²SCAN relaxation, 128 runs (161 atoms): 317 to 2,439 s each on 16 vCPUs (AMD EPYC, Intel Xeon).", "HSE06 single point, 4 runs (161 atoms): 705 to 939 s each on 16 vCPUs (AMD EPYC, Intel Xeon)."]}